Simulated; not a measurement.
{"formula": "Ca3Ga9Al2", "space_group": "Immm", "property": "relaxed structure and formation energy", "method": {"name": "r²SCAN", "program": "dft", "known_error": "On alloys and other crystals with few anions or none in our tests, it missed measured formation enthalpies by 0.05 eV per atom and volumes by 1.5% on average. Its competing phases and elements may have used any of our builds. Put on one zero, their energies agreed within 0.13 meV per atom in nine of ten, but about one magnetic run in fifty ended in another state."}, "notes": ["A learned potential took the relaxation's first steps, and DFT finished it. No distortion of lower symmetry was looked for, except any that an order of spins or orbitals brings, so the crystal may be unstable against one.", "The hull is built from a list of measured and predicted phases of these elements, in the same method. Most of those were relaxed by a learned potential and then loosely by DFT, which in a few left the potential's cell as it was.", "The states at the Fermi level are averaged over about 0.1 eV.", "A label such as Ca1 counts that element's sites, in the structure's order.", "The formation energy is relative to fcc Ca, α-Ga and fcc Al.", "Our list of phases has no other structure of this formula, so none was compared."], "structure": {"cell": {"a": 4.215, "b": 10.045, "c": 12.875}, "sites": [["Ca", "2a", 0, 0, 0], ["Ca", "4i", 0, 0, 0.3139], ["Ga", "2d", 0.5, 0, 0.5], ["Ga", "8l", 0, 0.276, 0.1443], ["Ga", "8l", 0, 0.3736, 0.3377], ["Al", "4h", 0, 0.2134, 0.5]], "relaxed_in": "r²SCAN", "before_relaxation": {"source": "a calculated one from the Alexandria database", "space_group": "Immm", "cell": {"a": 4.283, "b": 10.269, "c": 12.827}, "sites": [["Ca", "2a", 0, 0, 0], ["Ca", "4i", 0, 0, 0.3138], ["Ga", "2d", 0.5, 0, 0.5], ["Ga", "8l", 0, 0.2765, 0.1447], ["Ga", "8l", 0, 0.3747, 0.3387], ["Al", "4h", 0, 0.2114, 0.5]]}}, "values": {"formation_energy_eV_per_atom": -0.382, "energy_above_hull_meV_per_atom": 53, "cohesive_energy_eV_per_atom": 3.17, "band_gap_eV": 0.0, "states_at_fermi_level_per_eV_per_atom": 0.32, "unenhanced_sommerfeld_coefficient_mJ_per_K2_per_mol_of_atoms": 0.76, "density_g_per_cm3": 4.88, "volume_Å3_per_atom": 19.47, "magnetic_order": "none", "dimensions_of_bonding": 3, "is_polar": false, "nearest_neighbours_Å": {"Ga–Ga": 2.54, "Ga–Al": 2.64, "Ca–Ga": 3.13}, "neighbours": {"Ca1": "12 Ga (8 at 3.23 and 4 at 3.34 Å) and 4 Al at 3.57 Å", "Ca2": "12 Ga at 3.13 to 3.53 Å and 2 Al at 3.22 Å", "Ga1": "4 Ga at 2.92 Å, 4 Al at 3.01 Å and 4 Ca at 3.19 Å [cuboctahedron]", "Ga2": "4 Ga (2 at 2.60, 1 at 2.68 and 1 at 2.92 Å), 2 Al at 2.81 Å and 4 Ca (2 at 3.13, 1 at 3.34 and 1 at 3.53 Å) [2 more Ga at 3.48 Å]", "Ga3": "4 Ga (1 at 2.54, 2 at 2.60 and 1 at 2.68 Å), 1 Al at 2.64 Å and 4 Ca (2 at 3.14 and 2 at 3.23 Å)", "Al": "8 Ga (2 at 2.64, 4 at 2.81 and 2 at 3.01 Å) and 4 Ca (2 at 3.22 and 2 at 3.57 Å) [distorted cuboctahedron]"}, "lowest_mixture_of_other_formulas": [{"formula": "CaGa4", "space_group": "I4/mmm", "share_of_atoms": 0.536, "formation_energy_eV_per_atom": -0.422, "structure_is_from": "the Materials Project"}, {"formula": "CaGa2Al2", "space_group": "I4/mmm", "share_of_atoms": 0.357, "formation_energy_eV_per_atom": -0.405, "structure_is_from": "the Materials Project"}, {"formula": "CaGa2", "space_group": "P6_3/mmc", "share_of_atoms": 0.107, "formation_energy_eV_per_atom": -0.601, "structure_is_from": "the Materials Project"}], "energy_above_that_mixture_meV_per_atom": 53}, "notes_on_the_results": {"notes": ["The relaxed crystal is itself among the listed phases, one from Alexandria.", "No moments survive from a start with parallel spins."]}, "run_times": {"relaxation_and_ground_state": ["The learned potential PET-MAD, first guess at the structure, which DFT may not use (14 atoms): 15 s on 4 vCPUs (AMD EPYC).", "r²SCAN single point, 2 runs (14 atoms): 13 s (135 k-points, light settings) and 14 s (40 k-points, spin-polarised) on 4 vCPUs (AMD EPYC).", "r²SCAN single point, 2 runs (14 atoms): 7 s (135 k-points, spin-polarised, light settings) and 8 s (324 k-points) on 16 vCPUs (AMD EPYC).", "r²SCAN relaxation, 2 runs (14 atoms): 10 s (135 k-points, 5 steps) and 17 s (324 k-points, 4 steps) on 16 vCPUs (AMD EPYC).", "r²SCAN single point with band energies (14 atoms, 160 k-points, bands at 135 k-points): 20 s on 16 vCPUs (AMD EPYC).", "Together these used 19 vCPU-minutes."]}}